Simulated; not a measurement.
{"formula": "Sr4V3O10", "space_group": "I4/mmm", "property": "surface energy and work function", "of": {"face": "(0 0 1)", "termination": "O, with Sr at 0.17 Å beneath it as cut"}, "method": {"name": "r²SCAN on a slab", "program": "dft", "known_error": "In our r²SCAN tests on four faces of Fe and Ni, work functions were 0.25 to 1.0 eV too low, and Fe's mean surface energy matched measurement; other magnets' are untested."}, "notes": ["The slab was started in the crystal's magnetic order, and no other was tried at the face.", "The surface stress is rough: in our test on one face of a metal, it went from 0.8 to 1.9 N/m with the mesh and the thickness.", "The moments are sizes, for each element's outermost atoms, however deep those lie. Each is within a sphere whose radius is about 0.4 of its atom's shortest bond, so a change in that bond at the face changes the value by that alone.", "The cut breaks 13.6 Sr–O (2.49 Å) bonds per nm², for the two new faces together.", "The slab's atoms weren't shaken in DFT, so any distortion that orders the orbitals at the face may have been missed. In our tests with a U on six faces whose ions have a choice of orbitals, shaking lowered two surface energies, by 12 and 23%.", "The slab is bare and stoichiometric. A learned potential (PET-OMat) chose its cut and starting positions, from which r²SCAN relaxed it. A reconstruction may have been missed, and no other thickness was tried.", "The remaining notes are on the crystal's structure and ground state.", "Without a U, r²SCAN can turn an insulating oxide or halide with moments into a metal.", "r²SCAN can give a metal moments that are too large, or that the real one lacks, and can choose the wrong order."], "caution": "Some of these results are doubtful; see the notes after them.", "values": {"surface_energy_J_per_m2": 0.71, "work_function_eV": 1.87, "tensile_surface_stress_averaged_over_directions_N_per_m": 1.0, "outer_atoms_move_out_from_slab_middle_A": {"O": -0.03}, "moment_within_spheres_of_topmost_atoms_μB": {"V": 0.82}, "their_moment_within_spheres_in_the_crystal_μB": {"V": 0.85}}, "structure": {"cell": {"a": 3.83, "c": 27.954}, "sites": [["Sr", "4e", 0, 0, 0.2975], ["Sr", "4e", 0, 0, 0.4316], ["V", "2a", 0, 0, 0], ["V", "4e", 0, 0, 0.1386], ["O", "4c", 0, 0.5, 0], ["O", "4e", 0, 0, 0.068], ["O", "4e", 0, 0, 0.2084], ["O", "8g", 0, 0.5, 0.1377]], "relaxed_in": "r²SCAN", "starting_structure": "a calculated one from the Materials Project", "slab": {"atoms": 17, "thickness_A": 14.0, "surface_cell": {"a": 3.83, "b": 3.83, "gamma": 90.0}}}, "ground_state": {"method": "r²SCAN", "program": "dft", "energy_above_hull_meV_per_atom": 0, "magnetic_order": "ferromagnetic", "kind_of_order_is_decided_in_this_method": false}, "notes_on_the_results": {"notes": ["In r²SCAN+U (U = 1 eV on V) the crystal is a metal. Here it's relaxed and cut without the U, which our slabs keep only for closed shells, or for magnets with a clear gap. The slab's d or f electrons may still have settled in other orbitals than the crystal's, which isn't checked directly.", "The remaining notes are on the crystal's structure and ground state.", "Two compounds that might be among its lowest competing phases, Sr₁₆V₁₂O₃₉ (from the Materials Project, space group P1, with 67 atoms in its primitive cell) and Sr₂₀V₁₅O₄₉ (from the Materials Project, space group I4, with 84 atoms in its primitive cell), went uncalculated, so the energy above the hull may be too low.", "The magnetic order is undecided, since the lowest states are too close to rank with confidence.", "The V ions lie on a symmetry axis and, by a rough count from the net moment, may have their d level partly filled, and no run started from a Jahn–Teller distortion that alternates from ion to ion. So r²SCAN could have missed a gap that needs such a distortion, or an order of the orbitals or charges."]}, "run_times": {"this_property": ["The learned potential PET-OMat, first guess at the structure, which DFT may not use (17 atoms): 10 s on 4 vCPUs (AMD EPYC).", "The learned potential PET-OMat, screening and relaxations of candidate slabs, 4 runs: from 64 s (at most 96 atoms, 1 face) to 6.1 min (at most 171 atoms, 4 faces) on 16 vCPUs (AMD EPYC), summing to 13 min.", "r²SCAN relaxation in a fixed cell, 4 runs (spin-polarised, cell with vacuum): from 88 s (17 atoms, 100 k-points, 7 steps) to 44 min (51 atoms, 30 k-points, 10 steps) on 16 vCPUs (AMD EPYC), summing to 1.9 h.", "r²SCAN relaxation in a fixed cell (51 atoms, 30 k-points, spin-polarised, cell with vacuum, 20 steps): 3.4 h on 32 vCPUs (AMD EPYC).", "r²SCAN single point, 8 runs (spin-polarised): from 37 s (17 atoms, 225 k-points, cell with vacuum) to 31 min (51 atoms, 60 k-points, cell with vacuum) on 16 vCPUs, summing to 98 min.", "r²SCAN relaxation in a fixed cell, with its SCF unconverged (51 atoms, 30 k-points, spin-polarised, cell with vacuum): 27 min on 16 vCPUs (AMD EPYC).", "Together these used 177 vCPU-hours.", "These runs were for 5 cuts of its faces together."]}}